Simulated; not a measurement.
{"formula": "InGa2Sb3", "space_group": "Cc", "property": "vacancy", "of": {"defect": "Sb vacancy", "site": ["Sb", "4a", 0.3652, 0.4079, 0.1119], "charge": 0}, "method": {"name": "r²SCAN+rVV10 supercell, relaxed in a fixed cell", "program": "dft", "known_error": "In 25 pure metals the vacancy's energy was 0.3 eV from the measured one on average and up to 1.1 eV off, and five vacancies other than O's in compounds with a gap were 0.2 to 1.1 eV too low; no alloy or metallic compound was checked, and of magnetic compounds only two oxides, whose O vacancies were 0.3 and 0.9 eV too high."}, "notes": ["It is in a supercell of 60 atoms that repeats every 12.5 Å.", "In the compound the chemical potential of Sb is at most its element's, and wherever it is lower, the vacancy costs less by as much.", "Only the neutral defect was calculated, though in a crystal with a gap a charged one may cost less.", "An element's sites are numbered in the order in which the structure lists them.", "The values leave out spin–orbit coupling.", "The remaining notes are on the crystal's structure and ground state.", "The ground state's two gaps alone don't show whether spin–orbit coupling has inverted the bands.", "With spin–orbit coupling a gap in r²SCAN+rVV10 is usually too narrow, unless the bands are inverted, so it needn't be nearer the real one than the gap without."], "caution": "The crystal's structure or ground state is in some doubt; see the notes after the results.", "structure": {"cell": {"a": 7.64, "b": 13.249, "c": 7.629, "beta": 109.3}, "sites": [["In", "4a", 0, 0.0855, 0], ["Ga", "4a", 0.0002, 0.4168, -0.0002], ["Ga", "4a", 0.4995, 0.246, 0.9993], ["Sb", "4a", 0.3652, 0.4079, 0.1119], ["Sb", "4a", 0.3684, 0.2412, 0.6294], ["Sb", "4a", 0.3898, 0.0817, 0.1312]], "relaxed_in": "r²SCAN+rVV10", "starting_structure": "a calculated one from the Alexandria database"}, "values": {"formation_energy_with_its_atom_put_in_its_element_eV": 2.62, "the_same_with_no_atom_moved_eV": 3.32, "element_as": "rhombohedral Sb (space group R-3m)", "change_of_net_moment_muB": null}, "ground_state": {"method": "r²SCAN+rVV10", "program": "dft", "energy_above_hull_meV_per_atom": 7, "magnetic_order": "none"}, "notes_on_the_results": {"notes": ["Of the sites that DFT relaxed, the cheapest is Sb1. The energy with no atom moved is rough, since it adds the gain by relaxing as found on the relaxation's coarser k-points. In the unrelaxed cell, electrons or holes crowd the bands, for which our own rough estimate has taken 0.23 eV off. Without such corrections, relaxing gains 0.94 eV.", "Relaxing moves the nearest atoms: 2 Ga by between 0.35 Å inwards and 0.31 Å outwards; 2 In by 0.44 to 1.04 Å inwards. The distances that shorten by 0.4 Å or more, to under 3.6 Å, are 1 In–In from 4.44 to 3.12 Å and 1 Ga–In from 4.42 to 3.06 Å.", "It has no moment in this cell, where both spins share an odd number of electrons equally, though a lone vacancy would have at least one unpaired. The crystal's gap in r²SCAN+rVV10 is 0.32 eV, and the vacancy leaves 1.0 electrons in it, about 0.1 eV above the valence band (from −0.2 to 0.5 eV in this cell), and 1.0 empty states in it, about 0.1 eV above the valence band (from −0.2 to 0.5 eV in this cell).", "The final run's finer k-points raised the vacancy's energy by 0.13 eV, which is included. A learned potential (PET-OMat) gave DFT its first guesses. It also pushed the atoms around this vacancy to look for other minima, and the lowest that it reached in that way led DFT to the same energy as another starting structure. From the undistorted crystal, DFT reached the same energy. Also relaxed: Sb2 from its first guess, 0.19 eV higher (its largest move is In's 2.72 Å and its shortest new contact is Ga–In at 2.66 Å); Sb3, 0.23 eV higher (its largest move is In's 1.27 Å and its shortest new contact is Ga–In at 2.95 Å); Sb2 from a pushed guess, 0.30 eV higher (its largest move is In's 1.31 Å, its shortest new contact is Ga–In at 2.94 Å and its highest filled level lies about 0.1 eV above the valence band).", "The remaining notes are on the crystal's structure and ground state.", "In r²SCAN+rVV10, a gap as narrow as this crystal's is often half the real one, or less."]}, "run_times": {"this_property": ["The learned potential PET-OMat, relaxations of a supercell with a vacancy (59 atoms, 3 defect positions): 1.7 min on 16 vCPUs (AMD EPYC).", "r²SCAN+rVV10 relaxation in a fixed cell, 9 runs (6 k-points): from 51 s (60 atoms, 5 steps) to 2.7 min (59 atoms, 12 steps) on 16 vCPUs (Intel Xeon), summing to 15 min.", "r²SCAN+rVV10 single point, 21 runs: from 15 s (12 atoms, 120 k-points) to 2.8 min (59 atoms, 6 k-points, spin-polarised) on 16 vCPUs (Intel Xeon), summing to 31 min.", "r²SCAN+rVV10 single point (12 atoms, 30 k-points): 17 s on 4 vCPUs (Intel Xeon).", "Together these used 13 vCPU-hours.", "Its runs, timed or not, include those on the perfect crystal, but not any shared ones behind its element's energy."]}}